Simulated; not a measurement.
{"material": "ZrPd₃ on β-Ga₂O₃(100)", "family": "contacts to zinc oxide and gallium oxide", "design": {"semiconductor": "beta-Ga2O3", "face": "(100)", "contact": "ZrPd3"}, "name": "ZrPd₃ on β-Ga₂O₃(100)", "semiconductor": "beta-Ga2O3", "semiconductor_face": "(100)", "contact": "ZrPd3", "contact_structure": "relaxed from COD 1523504", "contact_space_group": "P6_3/mmc", "spin": "none, so any magnetic order is left out", "terminating_element": null, "segregated_element": null, "method": "Periodic cells of alternating semiconductor and contact, each with two interfaces and its own orientation of the contact, which takes the strain. The learned potential PET-MAD chose each cell's endings and arrangement. The DFT code then relaxed all but the semiconductor's middle in r²SCAN (PAW, 480 eV). A barrier joins r²SCAN's Fermi level to the bulk's HSE06 band edges through the electrostatic potential in that middle. It and the interface energy are means of the cell's two interfaces. The interface energy is against the bulk semiconductor and the strained contact, whose strain energy is the learned potential's, at the chemical potentials given, which are in the middle of any range that is left free, and against the pure element for any added atoms. That with no reservoir has each cell at the potentials that favour it least, of those that the two crystals allow. A relaxation has settled once its forces are under 0.12 eV/Å and the next step promises under 0.03 eV, or once they are under 0.35 eV/Å and two steps have gained under 0.03 eV.", "check_against_measurements": {"summary": "This method failed its comparison with measurements on such contacts. Against published electron barriers of 28 contacts on ZnO and β-Ga₂O₃, it was 0.57 eV off (root mean square), and 0.28 eV too low on average. The difference between two contacts was 0.75 eV off, which is worse than the 0.25 eV of predicting none, as it makes barriers vary with the metal far more than measured ones do. Compounds and interface energies are unchecked. That comparison came before the search was made to favour stoichiometric faces, and a rerun of most of its cases was still worse than predicting none. The calculated gaps of ZnO and β-Ga₂O₃ are only 2.50 and 4.19 eV, against a measured 3.35 (as quoted in Allen's thesis, University of Canterbury, 2008) and 4.88 (as quoted by Mock et al., Physical Review B 96, 245205, 2017), so hole barriers are probably too low. So these values are this method's, and aren't known to be a real contact's.", "properties": {}}, "notes": ["every interface is clean and at 0 K; the search lets the outer 3 to 4 Å of each crystal mix, which for a reactive metal can take up most or all of the contact, as that may be only 11 Å thick", "the search is short and can miss the lowest arrangement, and the barriers have no image lowering or band bending", "the k-mesh is shifted to leave out the zone's centre, so states at a band's very edge aren't sampled; a negative barrier means that the Fermi level lies in the band, and its size is rough", "in choosing the cells, any more or less O than a stoichiometric face has was priced at whichever end of the semiconductor's range of chemical potentials favours it least"], "caution": "Some of these results are doubtful; see the notes after them.", "electron_barrier_eV": 0.39, "hole_barrier_eV": 3.79, "hse06_band_gap_eV": 4.19, "interface_energy_J_per_m2": -0.16, "interface_energy_with_no_reservoir_J_per_m2": 1.71, "values_are": "means over the cells", "cells_without_a_result": 0, "barrier_standard_error_eV": 0.91, "barrier_standard_error_is": "from the difference between a cell's two interfaces", "chemical_potentials_against_the_elements_eV": {"Ga": -2.61, "O": -1.74, "Zr": -1.72, "Pd": -0.57}, "cells": [{"contact_face": "(10-10)", "contact_strains_percent": [2.9, -1.8], "area_angstrom2": 52.9, "formula": "Ga47O74Pd31Zr14", "electron_barrier_eV": 0.39, "hole_barrier_eV": 3.79, "interface_energy_J_per_m2": -0.16, "rough_electron_barriers_at_the_semiconductors_upper_and_lower_faces_from_the_field_in_its_middle_eV": [-0.51, 1.3], "k_mesh": [6, 4, 1], "largest_force_eV_per_angstrom": 0.097, "relaxation_settled": true, "thickest_mixed_layer_angstrom": 2.6, "contact_atoms": 45, "contact_atoms_over_3.6_angstrom_from_the_semiconductors": 24, "structure_from_the_learned_potential": {"lattice_angstrom": [[0.0, 5.808, 0.0], [-9.115, 0.0, 0.0], [0.194, 2.295, 39.013]], "species": ["Pd", "Pd", "Pd", "Zr", "Pd", "Zr", "Pd", "Pd", "O", "Pd", "O", "Ga", "Ga", "Zr", "O", "O", "O", "O", "O", "O", "Ga", "Ga", "Ga", "Ga", "Ga", "O", "Ga", "O", "O", "O", "O", "O", "O", "O", "O", "O", "O", "O", "Ga", "Ga", "Ga", "Ga", "Ga", "Ga", "O", "O", "O", "O", "O", "O", "Ga", "Ga", "Ga", "Ga", "Ga", "Ga", "O", "O", "O", "O", "O", "O", "O", "O", "O", "O", "O", "O", "Ga", "Ga", "Ga", "Ga", "Ga", "Ga", "O", "O", "O", "O", "O", "O", "Ga", "Ga", "Ga", "Ga", "Ga", "Ga", "O", "O", "O", "O", "O", "O", "O", "O", "O", "O", "Ga", "O", "O", "Ga", "Ga", "Ga", "Ga", "Ga", "O", "O", "O", "O", "O", "O", "Ga", "Ga", "Ga", "Ga", "O", "Ga", "Ga", "O", "O", "O", "O", "O", "O", "O", "O", "O", "Zr", "Zr", "Zr", "O", "O", "Ga", "Ga", "Ga", "Pd", "Pd", "Zr", "Zr", "Pd", "Pd", "Pd", "Pd", "Zr", "Pd", "Pd", "Pd", "Pd", "Pd", "Pd", "Zr", "Pd", "Pd", "Zr", "Zr", "Pd", "Pd", "Pd", "Pd", "Zr", "Pd", "Pd", "Pd", "Pd", "Pd", "Pd", "Zr"], "cartesian_positions_angstrom": [[-7.256, 1.013, -13.482], [-7.284, 4.045, -13.457], [-5.001, 5.357, -12.653], [-0.406, 2.636, -12.549], [-0.386, 5.326, -12.432], [-5.148, 2.543, -12.406], [-2.689, 1.064, -11.843], [-2.73, 3.924, -11.644], [-8.336, 1.543, -11.441], [-6.566, 4.06, -10.787], [-5.566, 1.445, -10.838], [-4.629, 5.649, -10.124], [-1.455, 5.492, -10.035], [-7.468, 1.328, -9.642], [-3.068, 0.035, -9.072], [-9.064, 0.083, -9.015], [-3.046, 2.894, -9.046], [-6.113, -0.03, -8.885], [-8.932, 2.81, -8.826], [-6.258, 2.862, -8.716], [-1.525, 2.855, -8.029], [-4.522, 2.876, -7.956], [-7.665, 3.106, -7.482], [-3.036, 5.697, -7.09], [-0.065, -0.016, -7.04], [-1.496, 4.491, -7.123], [-5.998, 5.728, -6.975], [-4.538, 4.466, -6.999], [-1.537, 1.332, -6.92], [-4.539, 1.32, -6.897], [-7.611, 1.357, -6.882], [-7.619, 4.681, -6.724], [-3.027, 0.134, -5.085], [-0.042, 0.176, -5.034], [-6.044, 0.176, -5.023], [-3.038, 2.77, -4.931], [0.0, 2.77, -4.931], [-6.076, 2.77, -4.931], [-1.519, 1.561, -4.864], [-7.596, 1.561, -4.864], [-4.557, 1.561, -4.864], [-3.038, 4.38, -4.054], [0.0, 4.38, -4.054], [-6.076, 4.38, -4.054], [-1.519, 4.423, -3.02], [-7.596, 4.423, -3.02], [-4.557, 4.423, -3.02], [-1.519, 1.426, -2.931], [-7.596, 1.426, -2.931], [-4.557, 1.426, -2.931], [0.0, 1.469, -1.897], [-6.076, 1.469, -1.897], [-3.038, 1.469, -1.897], [-1.519, 4.288, -1.087], [-7.596, 4.288, -1.087], [-4.557, 4.288, -1.087], [0.0, 3.079, -1.02], [-6.076, 3.079, -1.02], [-3.038, 3.079, -1.02], [0.0, 5.69, -0.913], [-6.076, 5.69, -0.913], [-3.038, 5.69, -0.913], [-1.519, 4.504, 0.913], [-7.596, 4.504, 0.913], [-4.557, 4.504, 0.913], [-1.519, 1.308, 1.02], [-7.596, 1.308, 1.02], [-4.557, 1.308, 1.02], [0.0, 0.099, 1.087], [-6.076, 0.099, 1.087], [-3.038, 0.099, 1.087], [-1.519, 2.918, 1.897], [-7.596, 2.918, 1.897], [-4.557, 2.918, 1.897], [0.0, 2.961, 2.931], [-6.076, 2.961, 2.931], [-3.038, 2.961, 2.931], [0.0, 5.772, 3.02], [-6.076, 5.772, 3.02], [-3.038, 5.772, 3.02], [-7.596, 0.006, 4.054], [-4.557, 0.006, 4.054], [-1.519, 0.006, 4.054], [0.0, 2.826, 4.864], [-6.076, 2.826, 4.864], [-3.038, 2.826, 4.864], [-7.596, 1.616, 4.931], [-4.557, 1.616, 4.931], [-1.519, 1.616, 4.931], [-7.595, 4.238, 5.086], [-4.559, 4.24, 5.088], [-1.523, 4.243, 5.095], [-3.06, 3.051, 6.919], [-0.008, 3.046, 6.925], [-6.055, 3.034, 6.93], [-3.059, 5.666, 7.077], [-7.582, 4.436, 7.02], [-6.05, 5.624, 7.075], [-0.009, 5.63, 7.091], [-1.546, 4.45, 7.045], [-4.536, 4.431, 7.056], [-0.01, 1.465, 7.871], [-6.116, 1.448, 7.879], [-3.109, 1.487, 7.896], [-1.562, 1.557, 8.918], [-7.526, 4.255, 8.954], [-7.617, 1.443, 8.969], [-4.621, 1.481, 8.983], [-1.571, 4.335, 9.036], [-4.417, 4.27, 9.177], [-9.069, 4.372, 9.871], [-6.043, 4.199, 9.996], [-2.944, 4.635, 10.187], [-1.367, 1.387, 10.771], [-0.006, 0.111, 10.846], [-4.851, 1.327, 10.899], [-7.664, 1.422, 10.924], [-3.13, 0.564, 10.96], [-0.034, 2.82, 10.941], [-6.13, 2.666, 11.008], [-6.102, 5.697, 11.105], [-2.382, 4.225, 11.965], [-1.561, 1.617, 12.663], [-7.574, 1.185, 12.823], [-7.897, 4.191, 12.858], [-4.72, 1.222, 12.921], [-0.624, 3.487, 12.984], [-2.885, 0.11, 13.251], [-6.434, 5.361, 13.377], [-4.392, 4.86, 14.278], [-1.296, 4.897, 14.342], [-5.252, 2.243, 14.478], [-8.238, 1.705, 14.521], [-2.576, 1.907, 15.539], [-7.056, 3.411, 15.89], [-7.0, 0.34, 16.042], [-0.485, 4.852, 16.268], [-4.636, 4.779, 16.332], [-0.303, 1.945, 16.664], [-4.781, 1.892, 16.843], [-2.527, 3.397, 17.53], [-2.523, 0.405, 17.549], [-7.084, 1.922, 18.454], [-7.056, 4.766, 18.333], [-4.802, 0.395, 19.121], [-4.784, 3.384, 19.14], [-0.22, 0.423, 19.042], [-0.238, 3.389, 19.06], [-2.51, 1.899, 19.893], [-2.515, 4.815, 20.015], [-7.08, 3.398, 20.748], [-7.081, 0.405, 20.742], [-4.787, 1.895, 21.542], [-0.246, 1.912, 21.496], [-0.237, 4.804, 21.547], [-4.794, 4.797, 21.578], [-2.506, 0.427, 22.395], [-2.514, 3.364, 22.41], [-7.064, 4.778, 23.277], [-7.087, 1.903, 23.171], [-4.773, 3.338, 24.014], [-4.796, 0.456, 23.946], [-0.27, 3.351, 24.024], [-0.233, 0.458, 23.965], [-2.544, 4.819, 24.811], [-2.468, 1.83, 24.981]]}, "structure_relaxed_in_r2scan": {"lattice_angstrom": [[0.0, 5.808, 0.0], [-9.115, 0.0, 0.0], [0.248, 2.263, 38.992]], "species": ["Pd", "Pd", "Pd", "Zr", "Pd", "Zr", "Pd", "Pd", "O", "Pd", "O", "Ga", "Ga", "Zr", "O", "O", "O", "O", "O", "O", "Ga", "Ga", "Ga", "Ga", "Ga", "O", "Ga", "O", "O", "O", "O", "O", "O", "O", "O", "O", "O", "O", "Ga", "Ga", "Ga", "Ga", "Ga", "Ga", "O", "O", "O", "O", "O", "O", "Ga", "Ga", "Ga", "Ga", "Ga", "Ga", "O", "O", "O", "O", "O", "O", "O", "O", "O", "O", "O", "O", "Ga", "Ga", "Ga", "Ga", "Ga", "Ga", "O", "O", "O", "O", "O", "O", "Ga", "Ga", "Ga", "Ga", "Ga", "Ga", "O", "O", "O", "O", "O", "O", "O", "O", "O", "O", "Ga", "O", "O", "Ga", "Ga", "Ga", "Ga", "Ga", "O", "O", "O", "O", "O", "O", "Ga", "Ga", "Ga", "Ga", "O", "Ga", "Ga", "O", "O", "O", "O", "O", "O", "O", "O", "O", "Zr", "Zr", "Zr", "O", "O", "Ga", "Ga", "Ga", "Pd", "Pd", "Zr", "Zr", "Pd", "Pd", "Pd", "Pd", "Zr", "Pd", "Pd", "Pd", "Pd", "Pd", "Pd", "Zr", "Pd", "Pd", "Zr", "Zr", "Pd", "Pd", "Pd", "Pd", "Zr", "Pd", "Pd", "Pd", "Pd", "Pd", "Pd", "Zr"], "cartesian_positions_angstrom": [[-7.305, 1.009, -13.482], [-7.313, 4.066, -13.468], [-5.023, 5.397, -12.661], [-0.428, 2.62, -12.622], [-0.444, 5.336, -12.496], [-5.15, 2.533, -12.504], [-2.686, 1.112, -11.871], [-2.763, 3.967, -11.7], [-8.344, 1.618, -11.416], [-6.556, 4.088, -10.822], [-5.534, 1.51, -10.851], [-4.616, 5.681, -10.148], [-1.463, 5.558, -10.086], [-7.472, 1.344, -9.651], [-3.062, 0.015, -9.05], [-9.066, 0.093, -9.014], [-3.032, 2.886, -8.992], [-6.109, -0.018, -8.89], [-8.926, 2.806, -8.784], [-6.253, 2.852, -8.69], [-1.514, 2.871, -7.997], [-4.522, 2.886, -7.952], [-7.646, 3.105, -7.473], [-3.036, 5.703, -7.097], [-0.058, -0.014, -7.05], [-1.49, 4.502, -7.07], [-5.999, 5.736, -6.986], [-4.543, 4.474, -6.971], [-1.527, 1.331, -6.889], [-4.543, 1.322, -6.876], [-7.606, 1.358, -6.837], [-7.614, 4.683, -6.707], [-3.031, 0.144, -5.053], [-0.04, 0.183, -5.001], [-6.042, 0.18, -4.997], [-3.038, 2.77, -4.931], [0.0, 2.77, -4.931], [-6.076, 2.77, -4.931], [-1.519, 1.561, -4.864], [-7.596, 1.561, -4.864], [-4.557, 1.561, -4.864], [-3.038, 4.38, -4.054], [0.0, 4.38, -4.054], [-6.076, 4.38, -4.054], [-1.519, 4.423, -3.02], [-7.596, 4.423, -3.02], [-4.557, 4.423, -3.02], [-1.519, 1.426, -2.931], [-7.596, 1.426, -2.931], [-4.557, 1.426, -2.931], [0.0, 1.469, -1.897], [-6.076, 1.469, -1.897], [-3.038, 1.469, -1.897], [-1.519, 4.288, -1.087], [-7.596, 4.288, -1.087], [-4.557, 4.288, -1.087], [0.0, 3.079, -1.02], [-6.076, 3.079, -1.02], [-3.038, 3.079, -1.02], [0.0, 5.69, -0.913], [-6.076, 5.69, -0.913], [-3.038, 5.69, -0.913], [-1.519, 4.504, 0.913], [-7.596, 4.504, 0.913], [-4.557, 4.504, 0.913], [-1.519, 1.308, 1.02], [-7.596, 1.308, 1.02], [-4.557, 1.308, 1.02], [0.0, 0.099, 1.087], [-6.076, 0.099, 1.087], [-3.038, 0.099, 1.087], [-1.519, 2.918, 1.897], [-7.596, 2.918, 1.897], [-4.557, 2.918, 1.897], [0.0, 2.961, 2.931], [-6.076, 2.961, 2.931], [-3.038, 2.961, 2.931], [0.0, 5.772, 3.02], [-6.076, 5.772, 3.02], [-3.038, 5.772, 3.02], [-7.596, 0.006, 4.054], [-4.557, 0.006, 4.054], [-1.519, 0.006, 4.054], [0.0, 2.826, 4.864], [-6.076, 2.826, 4.864], [-3.038, 2.826, 4.864], [-7.596, 1.616, 4.931], [-4.557, 1.616, 4.931], [-1.519, 1.616, 4.931], [-7.598, 4.231, 5.053], [-4.56, 4.232, 5.056], [-1.525, 4.235, 5.061], [-3.061, 3.055, 6.885], [-0.01, 3.049, 6.887], [-6.063, 3.042, 6.89], [-3.06, 5.681, 7.007], [-7.587, 4.45, 7.014], [-6.057, 5.644, 7.013], [-0.012, 5.649, 7.018], [-1.548, 4.46, 7.041], [-4.541, 4.443, 7.062], [-0.012, 1.465, 7.867], [-6.113, 1.456, 7.876], [-3.107, 1.485, 7.888], [-1.562, 1.556, 8.89], [-7.542, 4.285, 8.927], [-7.618, 1.455, 8.931], [-4.617, 1.491, 8.952], [-1.578, 4.37, 8.994], [-4.447, 4.311, 9.107], [-9.086, 4.372, 9.874], [-6.055, 4.234, 9.99], [-2.968, 4.602, 10.177], [-1.389, 1.4, 10.774], [-0.012, 0.136, 10.792], [-4.838, 1.361, 10.928], [-7.663, 1.424, 10.931], [-3.143, 0.555, 10.934], [-0.024, 2.811, 10.895], [-6.134, 2.681, 10.955], [-6.118, 5.75, 11.061], [-2.33, 4.216, 11.9], [-1.56, 1.616, 12.659], [-7.589, 1.181, 12.824], [-7.876, 4.176, 12.803], [-4.715, 1.252, 12.946], [-0.616, 3.496, 12.954], [-2.924, 0.106, 13.236], [-6.436, 5.346, 13.385], [-4.405, 4.858, 14.272], [-1.309, 4.846, 14.328], [-5.392, 2.147, 14.572], [-8.317, 1.679, 14.52], [-2.572, 1.826, 15.517], [-7.071, 3.404, 15.92], [-6.99, 0.348, 15.999], [-0.509, 4.823, 16.265], [-4.577, 4.774, 16.348], [-0.274, 1.905, 16.708], [-4.763, 1.881, 16.867], [-2.505, 3.336, 17.516], [-2.5, 0.41, 17.567], [-7.069, 1.885, 18.451], [-7.028, 4.776, 18.35], [-4.77, 0.386, 19.126], [-4.76, 3.376, 19.139], [-0.208, 0.403, 19.062], [-0.219, 3.386, 19.059], [-2.49, 1.885, 19.888], [-2.488, 4.78, 19.995], [-7.064, 3.39, 20.744], [-7.063, 0.382, 20.749], [-4.774, 1.887, 21.534], [-0.23, 1.9, 21.493], [-0.217, 4.79, 21.542], [-4.78, 4.784, 21.567], [-2.494, 0.407, 22.369], [-2.5, 3.364, 22.379], [-7.046, 4.774, 23.267], [-7.064, 1.895, 23.165], [-4.756, 3.324, 23.98], [-4.774, 0.451, 23.935], [-0.258, 3.34, 23.991], [-0.221, 0.454, 23.936], [-2.53, 4.806, 24.754], [-2.465, 1.822, 24.906]]}}], "notes_on_the_results": {"notes": ["in cell 1 one or more of the contact's atoms have at least four O neighbours, as in their oxide, which the mixed layer's thickness can miss; the barrier is that of this reacted interface", "at electron barriers under 0.31 eV the Fermi level is inside r²SCAN's own conduction band, whose electrons may hold the barrier up", "in its cell the two crystals have mixed, so the interface isn't abrupt: the barrier there is that of the mixed layer found, and not of the contact's own crystal and face, and the interface energy includes the heat of that reaction, as far as this thin cell and short search let it go", "the search could add or remove atoms at the chemical potentials given, as if from a reservoir, and the interface energy includes what that gained; had the two crystals been their only source, with pure elements left over, the same cells would give 1.71 J/m², or less if those elements reacted in turn", "the valence edge is the highest level on the k-mesh, without spin–orbit coupling, so the gap and the hole barrier may be a little over this method's converged values"]}, "run_times": ["structure search with the learned potential PET-MAD, 2 runs (166 to 182 atoms): 820 to 1,237 s each on 16 vCPUs (AMD EPYC).", "r²SCAN relaxation (166 atoms): 197 s on 16 vCPUs (AMD EPYC).", "r²SCAN single point (166 atoms): 1,516 s on 16 vCPUs (Intel Xeon)."]}